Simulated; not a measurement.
{"formula": "Ca2PdGa10", "space_group": "I4/mmm", "property": "relaxed structure and formation energy", "method": {"name": "r²SCAN", "program": "dft", "known_error": "On alloys and other crystals with few anions or none in our tests, it missed measured formation enthalpies by 0.05 eV per atom and volumes by 1.5% on average. Its competing phases and elements may have used any of our builds. Put on one zero, their energies agreed within 0.13 meV per atom in nine of ten, but about one magnetic run in fifty ended in another state."}, "notes": ["A learned potential took the relaxation's first steps, and DFT finished it. No distortion of lower symmetry was looked for, except any that an order of spins or orbitals brings, so the crystal may be unstable against one.", "The hull is built from a list of measured and predicted phases of these elements, in the same method. Most of those were relaxed by a learned potential and then loosely by DFT, which in a few left the potential's cell as it was.", "In our tests the cohesive energies of 22 transition metals missed by 0.4 eV per atom on average, and a compound carries its elements' errors in proportion.", "The states at the Fermi level are averaged over about 0.1 eV.", "A label such as Ga1 counts that element's sites, in the structure's order.", "The formation energy is relative to fcc Ca, fcc Pd (ferromagnetic in r²SCAN, unlike the real metal; the moments lower that metal by about 10 meV per Pd atom) and α-Ga.", "Our list of phases has no other structure of this formula, so none was compared."], "structure": {"cell": {"a": 4.286, "c": 27.15}, "sites": [["Ca", "4e", 0, 0, 0.1443], ["Pd", "2a", 0, 0, 0], ["Ga", "4d", 0, 0.5, 0.25], ["Ga", "4e", 0, 0, 0.3042], ["Ga", "4e", 0, 0, 0.3941], ["Ga", "8g", 0, 0.5, 0.0517]], "relaxed_in": "r²SCAN", "before_relaxation": {"source": "a calculated one, made by putting other elements into a structure from the Materials Project or the Crystallography Open Database and relaxing it with the learned potential PET-OMat", "space_group": "I4/mmm", "cell": {"a": 4.348, "c": 27.73}, "sites": [["Ca", "4e", 0, 0, 0.1438], ["Pd", "2a", 0, 0, 0], ["Ga", "4d", 0, 0.5, 0.25], ["Ga", "4e", 0, 0, 0.3043], ["Ga", "4e", 0, 0, 0.3934], ["Ga", "8g", 0, 0.5, 0.051]]}}, "values": {"formation_energy_eV_per_atom": -0.443, "energy_above_hull_meV_per_atom": 0, "cohesive_energy_eV_per_atom": 3.26, "band_gap_eV": 0.0, "states_at_fermi_level_per_eV_per_atom": 0.27, "unenhanced_sommerfeld_coefficient_mJ_per_K2_per_mol_of_atoms": 0.63, "density_g_per_cm3": 5.89, "volume_Å3_per_atom": 19.18, "magnetic_order": "none", "dimensions_of_bonding": 3, "is_polar": false, "nearest_neighbours_Å": {"Ga–Ga": 2.44, "Pd–Ga": 2.56, "Ca–Ga": 3.21}, "neighbours": {"Ca": "16 Ga at 3.21 to 3.58 Å", "Pd": "8 Ga at 2.56 Å [cube]", "Ga1": "8 Ga (4 at 2.60 and 4 at 3.03 Å) and 4 Ca at 3.58 Å [distorted cuboctahedron]", "Ga2": "5 Ga (1 at 2.44 and 4 at 2.60 Å) and 4 Ca at 3.34 Å", "Ga3": "5 Ga (1 at 2.44 and 4 at 2.60 Å) and 4 Ca at 3.21 Å", "Ga4": "2 Pd at 2.56 Å, 7 Ga (2 at 2.60, 1 at 2.80 and 4 at 3.03 Å) and 2 Ca at 3.30 Å"}, "shortest_distances_of_other_pairs_Å": {"Ca–Pd": 3.92}, "lowest_mixture_of_other_formulas": [{"formula": "CaPdGa6", "space_group": "P4/mmm", "share_of_atoms": 0.615, "formation_energy_eV_per_atom": -0.452, "structure_is_from": "OQMD"}, {"formula": "CaGa4", "space_group": "I4/mmm", "share_of_atoms": 0.385, "formation_energy_eV_per_atom": -0.422, "structure_is_from": "the Materials Project"}], "energy_above_that_mixture_meV_per_atom": -3}, "notes_on_the_results": {"notes": ["The relaxed crystal is itself among the listed phases, one built by analogy with a form of Ce₂PdGa₁₀.", "No moments survive from a start with parallel spins."]}, "run_times": {"relaxation_and_ground_state": ["The learned potential PET-MAD, first guess at the structure, which DFT may not use (13 atoms): 10 s on 4 vCPUs (AMD EPYC).", "r²SCAN single point, 4 runs (13 atoms): from 11 s (128 k-points, light settings) to 26 s (400 k-points) on 4 vCPUs, summing to 73 s.", "r²SCAN relaxation (13 atoms, 144 k-points, 6 steps): 11 s on 16 vCPUs (AMD EPYC).", "r²SCAN single point with band energies (13 atoms, 243 k-points, bands at 127 k-points): 13 s on 16 vCPUs (AMD EPYC).", "Together these used 12 vCPU-minutes."]}}